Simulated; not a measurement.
{"formula": "KIO4", "space_group": "I4_1/a", "property": "point defect", "of": {"defect": "interstitial O"}, "method": {"name": "r²SCAN supercell at one k-point, searched from several starting structures in PBEsol, corrected for its size, and set against HSE06's band edges", "program": "VASP 6.6.1, with our DFT code for the band edges and the permittivity, and pydefect 0.10.1 for the correction"}, "notes": ["Charges from +4 to −2 were calculated, in a supercell of 60 atoms whose images lie 11.0 Å apart. There, at one mean-value k-point, away from Γ, VASP relaxed 25 defect structures with PBEsol, and then, with r²SCAN, the best at each charge that the defect held. A relaxation stops, often at its first step in the second functional, once it is predicted to gain under 4 meV more in the first or 8 meV in the second, and that gain is counted. One that runs out of steps may have up to 50 meV left. The size correction (after Kumagai and Oba) uses a static permittivity of 5.4 to 5.9 by axis.", "Each charge's spin was chosen at a k-point that splits degenerate levels, and in PBEsol unless another came close there, so a higher one may be the true one. Only its likeliest places were calculated, so a lower one may have been missed. Only the nearest neighbours are listed, so longer bonds may be left out.", "The remaining notes are on the crystal's structure and ground state.", "The gap in r²SCAN is typically 20 to 30% too narrow, by our tests."], "caution": "Some of these results are doubtful; see the notes after them.", "structure": {"origin_choice": 2, "cell": {"a": 5.746, "c": 12.481}, "sites": [["K", "4a", 0, 0.25, 0.125], ["I", "4b", 0, 0.25, 0.625], ["O", "16f", 0.1334, 0.0314, 0.7046]], "relaxed_in": "r²SCAN", "starting_structure": "a calculated one from the Materials Project"}, "values": {"stable_charges": null, "transition_levels": null, "formation_energy_with_fermi_level_at_valence_band_top_eV": null, "formation_energy_with_fermi_level_in_mid_gap_eV": null}, "ground_state": {"method": "r²SCAN", "program": "our DFT code", "energy_above_hull_meV_per_atom": 78, "magnetic_order": "none"}, "notes_on_the_results": {"notes": ["The band edges are HSE06's, by our DFT code, 4.4 eV apart. Aligned by the mean electrostatic potential, HSE06's valence-band top lies 0.85 eV below r²SCAN's, and its conduction-band bottom 0.45 eV above r²SCAN's, whose gap is 3.14 eV with the supercell's settings. These values leave out spin–orbit coupling, which hardly changes the ground state's gap. Unless it is said below, a deep level stays put while those edges move, so its depth changes by that edge's shift.", "The defect's levels aren't settled, since at a charge of +4 and +3 the whole cell rearranged. Started from the same rearrangement, the perfect supercell gains nothing that matters in PBEsol, so the rearrangement is the defect's own, and reaches too far for this cell.", "The study goes on without counting those runs of the defect, so none of the numbers below is settled. That leaves no calculated state at a charge of +4 and +3, though one there may be stable. It may lie far lower, so any formation energy below may be far too high, and any charge beyond those that were calculated is a guess. As the Fermi level rises through the gap, the defect's charge goes from +2 to +1, then 0, then −2. (+2/+1) lies 0.39 eV above the valence-band top and 4.04 eV below the conduction-band bottom. (+1/0) lies 1.50 eV above the valence-band top and 2.94 eV below the conduction-band bottom. (0/−2) lies 3.99 eV above the valence-band top and 0.45 eV below the conduction-band bottom. It takes more than one electron at once, but there the charge −1 lies 0.01 eV higher with its hole self-trapped (and its self-interaction taken out), so near that a negative U isn't shown.", "At a charge of −2, it has 1 I at 1.81 Å, and one O atom has moved 1.1 Å away from it. At a charge of 0, with two unpaired electrons and 93% of the atoms' spin on two O, it has 1 O at 1.24 Å, and 2 O atoms have moved 0.7 Å off their sites. At a charge of +1, with one unpaired electron and 66% of the atoms' spin on two O, it has 1 O at 1.24 Å. At a charge of +2, it has 2 O at 1.41 to 1.46 Å, and one O atom has moved 1.2 Å off its site.", "Formation energy, not settled: 1.08 eV with the Fermi level in mid-gap (−0.82 eV at the valence-band top and 0.18 eV at the conduction-band bottom), with a chemical potential, counted from the element at 0 K, of 0.00 eV for O. By these energies the crystal can't form from I₂ and O₂ at 1000 K and 1 bar (−1.06 eV for I and −1.10 eV for O), so, of the growths that its competing phases allow, the one that needs the least of those gases is taken, whether or not it is the best. Where the energy is below zero, the defect would form until it had moved the Fermi level. These energies put the crystal 73 meV per atom above its competing phases of other formulas, so it is taken as level with them, which narrows the chemical potentials' range or fixes them.", "At a charge of +1 the defect can capture an electron from the conduction-band bottom, which frees 2.94 eV. Its luminescence isn't settled, since its levels aren't, so these numbers are only for information. The atoms then move, by 4.7 amu^½ Å in mass-weighted distance, and give 0.91 eV to phonons, so the emission peaks at 2.02 eV. Of that relaxation, 0.34 eV is the correction for the cell's size, mostly for the ions' polarisation beyond it. The motion and its forces are only those within the cell. By the forces that set off that motion, the phonons' mean energy is 44 meV, and so the Huang–Rhys factor is 21. That makes the band 0.47 eV wide at half its height in the cold, and 0.57 eV at 300 K. The two states' parabolas cross 1.1 eV up, which is the classical barrier to capture without light. Any error in HSE06's gap passes into these energies.", "At a charge of +4, +3 and +2 at least one starting structure didn't settle, or rearranged the whole cell, and is left out. Not every starting structure settled in the search for a distortion that traps a hole at a charge of −2, so a lower state at a charge of −1 may have been missed.", "These further numbers aren't settled. States at a charge of +4 and +3 aren't counted, since the whole cell rearranged. If they are counted, then by r²SCAN's own states, at +4, +3, +2, +1, 0, −1 and −2, without the trapped one, (+4/+3) lies 0.15 eV above the valence-band top, and (+3/+1) lies 0.51 eV above the valence-band top."], "on_the_method": {"known_error": "This sort of defect wasn't checked systematically, but donors' levels deeper than 0.1 eV were 0.4 eV from measured ones on average, and anion vacancies' 0.6 eV; formation energies were 0.5 eV off for Schottky and Frenkel pairs, nearly all in halides, and a like calculation of neutral oxygen vacancies was 0.8 eV off."}}, "run_times": {"this_property": ["Our DFT code, r²SCAN single point (12 atoms, 4×4×4 k-mesh): 11 s on 4 vCPUs (Intel Xeon).", "Our DFT code, HSE06 single point with band energies (12 atoms, 32 k-points, bands at 1 k-point): 17 s on 16 vCPUs (AMD EPYC).", "Our DFT code, r²SCAN single point with band energies (12 atoms, 5×5×5 k-mesh, bands at 4 k-points): 13 s on 4 vCPUs (Intel Xeon).", "Our DFT code, r²SCAN DFPT Γ-point phonons, permittivity and Born charges with their ground state (12 atoms, 4×4×4 k-mesh, further k-points of its own for the field's response): 17 s on 16 vCPUs (AMD EPYC).", "pydefect, finite-size charge corrections, 34 runs: 2 to 3 s each on 4 vCPUs, summing to 70 s.", "Its runs, timed or not, include those on the perfect crystal, and any on an element, but not those behind its hull of competing phases."]}}